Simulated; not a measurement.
{"formula": "NaBePO4", "space_group": "P2_1/c", "property": "relaxed structure and ground state", "method": {"name": "revPBE+D3", "program": "dft", "in_general": "The crystal is relaxed with density functional theory in a plane-wave PAW code, using revPBE+D3, with spin. That is revPBE, a GGA functional, with the D3(BJ) correction for dispersion forces. DFT starts from a learned potential's guess (PET-MAD or PET-OMat) where that lies near the starting structure, and from the starting structure too where the guess goes far. A few collinear magnetic orders are tried wherever a moment survives, and the relaxation keeps the starting symmetry unless such an order lowers it. All this is at 0 K, for perfectly ordered crystals, without zero-point energy, spin–orbit coupling or a Hubbard U."}, "structure": {"cell": {"a": 8.133, "b": 7.775, "c": 16.383, "beta": 119.71}, "sites": [["Na", "4e", 0.0019, 0.0061, 0.2494], ["Na", "4e", 0.2936, 0.0312, 0.0676], ["Na", "4e", 0.3572, 0.0304, 0.5889], ["Be", "4e", 0.0183, 0.1686, 0.4199], ["Be", "4e", 0.3182, 0.1684, 0.2405], ["Be", "4e", 0.343, 0.6671, 0.4087], ["P", "4e", 0.0268, 0.7096, 0.9183], ["P", "4e", 0.316, 0.715, 0.7361], ["P", "4e", 0.3407, 0.2126, 0.9086], ["O", "4e", 0.0708, 0.2491, 0.5227], ["O", "4e", 0.1083, 0.525, 0.9371], ["O", "4e", 0.1188, 0.2271, 0.6877], ["O", "4e", 0.1259, 0.2201, 0.876], ["O", "4e", 0.1926, 0.6623, 0.4469], ["O", "4e", 0.2096, 0.6599, 0.1521], ["O", "4e", 0.2461, 0.7346, 0.8083], ["O", "4e", 0.2704, 0.5286, 0.6976], ["O", "4e", 0.3891, 0.0297, 0.8898], ["O", "4e", 0.3908, 0.1578, 0.3524], ["O", "4e", 0.4555, 0.2433, 0.5153], ["O", "4e", 0.468, 0.2514, 0.2132]], "relaxed_in": "revPBE+D3", "starting_structure": "a measured one from the Crystallography Open Database", "before_relaxation": {"space_group": "P2_1/c", "cell": {"a": 8.178, "b": 7.818, "c": 16.312, "beta": 120.09}, "sites": [["Na", "4e", 0.0022, 0.0046, 0.2499], ["Na", "4e", 0.2945, 0.0305, 0.0682], ["Na", "4e", 0.3573, 0.0288, 0.5881], ["Be", "4e", 0.0199, 0.1693, 0.419], ["Be", "4e", 0.3191, 0.1699, 0.2411], ["Be", "4e", 0.3419, 0.671, 0.409], ["P", "4e", 0.0256, 0.7098, 0.9187], ["P", "4e", 0.3178, 0.7142, 0.7372], ["P", "4e", 0.3395, 0.2113, 0.9084], ["O", "4e", 0.0699, 0.248, 0.5223], ["O", "4e", 0.1021, 0.5276, 0.9358], ["O", "4e", 0.1193, 0.2314, 0.6855], ["O", "4e", 0.1279, 0.223, 0.8762], ["O", "4e", 0.1922, 0.6674, 0.4473], ["O", "4e", 0.2092, 0.6652, 0.1542], ["O", "4e", 0.2505, 0.7322, 0.8094], ["O", "4e", 0.2775, 0.5298, 0.7006], ["O", "4e", 0.3836, 0.0299, 0.8904], ["O", "4e", 0.3921, 0.1645, 0.353], ["O", "4e", 0.4534, 0.2466, 0.5134], ["O", "4e", 0.4707, 0.2499, 0.2137]]}}, "values": {"volume_Å3_per_atom": 10.71, "density_g_per_cm3": 2.81, "formation_energy_eV_per_atom": -2.399, "band_gap_eV": 6.01, "least_direct_gap_eV": 6.01, "magnetic_order": "none"}, "measured": ["The calculation began from the structure of COD 9009570 (Tschermaks Mineralogische und Petrographische Mitteilungen 20 1 1973)."], "notes_on_the_results": {"notes": ["Relaxed NaBePO₄: space group P2_1/c, 84 atoms in the primitive cell, 10.71 Å³ per atom, 2.81 g/cm³", "Neighbours: Na1 has 12 O at 2.51 to 3.12 Å and 3 Be (1 at 2.93, 1 at 2.99 and 1 at 3.01 Å) [distorted NaO₁₂ icosahedron]. Na2 and Na3 have 6 O at 2.28 to 2.70 Å [more O from 3.10 Å]. Be1, Be2 and Be3 have 4 O at 1.62 to 1.65 Å [BeO₄ tetrahedron, angles 106 to 115°]. P1, P2 and P3 have 4 O at 1.55 to 1.56 Å. O1, O2, O8 and O9 have 1 P at 1.55 to 1.56 Å, 1 Be at 1.64 to 1.65 Å and 2 Na (1 at 2.28 to 2.36 and 1 at 2.64 to 2.86 Å). O3, O4, O7, O11 and O12 have 1 P at 1.55 to 1.56 Å, 1 Be at 1.62 to 1.64 Å and 2 Na at 2.41 to 2.79 Å. O5, O6 and O10 have 1 P at 1.55 Å, 1 Be at 1.63 Å and 2 Na (1 at 2.29 to 2.44 and 1 at 2.99 to 3.12 Å). The shortest Na–P distance is 3.13 Å, Na–Na 3.44 Å and Be–Be 3.82 Å.", "Formation energy: −2.399 eV per atom, from bcc Na (space group Im-3m), hcp Be (space group P6_3/mmc), black P (space group Cmce; measured enthalpies usually start from red P or else from white P, which lies higher) and O₂ molecules.", "Magnetism: no moments survive from a start with parallel spins.", "Band gap (revPBE+D3): 6.01 eV, direct, at Γ."]}, "run_times": {"this_calculation": ["The learned potential PET-MAD, first guess at the structure, which DFT may not use (84 atoms): 14 s on 4 vCPUs (Intel Xeon).", "revPBE+D3 single point, 2 runs (84 atoms): 21 s (12 k-points, spin-polarised) and 21 s (48 k-points) on 16 vCPUs (AMD EPYC).", "revPBE+D3 relaxation (84 atoms, 12 k-points, 7 steps): 14 s on 16 vCPUs (AMD EPYC).", "revPBE+D3 single point with band energies, 2 runs (84 atoms, 12 k-points): 12 s (bands at 5 k-points) and 34 s (bands at 43 k-points) on 16 vCPUs (AMD EPYC).", "s-dftd3, D3 dispersion energies at several volumes (84 atoms): 1 s on 4 vCPUs (Intel Xeon).", "Together these used 28 vCPU-minutes."]}}